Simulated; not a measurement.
{"material": "amorphous Si₆₂Al₃₁Y₇ oxide", "family": "silicate, aluminate and oxynitride glasses", "design": {"Al": 31, "Mg": 0, "Sr": 0, "La": 0, "Y": 7, "Sc": 0, "Ta": 0, "Ti": 0, "nitrogen": 0}, "nominal_atomic_percent": {"Si": 22.06, "Al": 11.03, "Y": 2.49, "O": 64.41}, "method": "A learned potential (a NEP fitted to r²SCAN) cooled 16 melts of about 399 atoms from 3834 K at 7 K/ps in LAMMPS. Anions were kept from pairing in the melts, and any percentage of N in the name is of the anions. The densities and neighbours are the potential's, at 300 K, over the 16 that stayed amorphous. The mean coordination counts the anions around a cation, which lie within 2.4 Å of Al, 2.1 Å of Si and 3 Å of Y. The neighbours are counted in the same way. The rest are means over small cells, which the potential quenched faster. r²SCAN in the DFT code relaxed the atoms without spin, in a cell whose volume the potential had set, and HSE06 was run on the result. A gap lies between a cell's highest filled and lowest empty levels at Γ, so tail and defect states count. The formation energy is from the elements' crystals and O₂ and N₂ molecules, with no correction. The quench is many orders of magnitude faster than any real melt's, and the glass has no hydrogen or pores, so a deposited film may be denser or lighter. This composition may crystallise or unmix when it is really melted.", "check_against_measurements": {"summary": "This method's density was compared with 56 measurements on bulk silicate, aluminate and oxynitride glasses, of which 23 were new after the potential's last refit. It was 4% low on average and 11% low at worst, in the only glass with Ta, and a change between two glasses was off by 3.7% (root mean square). Only one glass had Ti, and every one with nitrogen also had Mg, Sr, Sc, Y or La. The number density is the same quantity over the known mean mass, so it has the same errors. No deposited film was compared, and nor was any gap, formation energy or coordination number.", "properties": {"density": {"bar": "met", "least_change_taken_as_resolved": "8%"}, "number density": {"bar": "met", "least_change_taken_as_resolved": "8%"}}}, "density_g_per_cm3": {"mean": 2.542, "standard_error": 0.013}, "atoms_per_nm3": {"mean": 70.547, "standard_error": 0.365}, "mean_coordination": {"mean": 4.236, "standard_error": 0.004}, "formation_energy_ev_per_atom": {"mean": -3.025, "standard_error": 0.002}, "r2scan_gap_ev": {"mean": 4.771, "standard_error": 0.077}, "hse06_gap_ev": {"mean": 5.865, "standard_error": 0.084}, "each_glass_density_g_per_cm3": [2.539, 2.53, 2.458, 2.515, 2.622, 2.49, 2.627, 2.517, 2.64, 2.492, 2.514, 2.54, 2.558, 2.505, 2.543, 2.588], "neighbours": {"Al": {"O": {"number": 4.17, "distance_angstrom": 1.794}}, "Si": {"O": {"number": 4.003, "distance_angstrom": 1.628}}, "Y": {"O": {"number": 6.575, "distance_angstrom": 2.404}}}, "small_cells": {"asked": 6, "relaxed": 6, "with_hse06": 6, "whose_relaxation_ended_early": 0, "with_crystalline_order": 0}, "run_times": ["a learned potential's quench at 7 K/ps in LAMMPS, 4 melts to a run, 4 runs (399 atoms): 3,052 to 3,090 s each on 4 vCPUs (AMD EPYC).", "a learned potential's quench of 6 small cells in LAMMPS (79 atoms): 215 s on 4 vCPUs (Intel Xeon).", "r²SCAN relaxation, 6 runs (76 to 84 atoms): 20 to 61 s each on 16 vCPUs (AMD EPYC, Intel Xeon).", "r²SCAN single point, 6 runs (76 to 84 atoms): 7 to 12 s each on 16 vCPUs (AMD EPYC, Intel Xeon).", "HSE06 single point, 6 runs (76 to 84 atoms): 11 to 22 s each on 16 vCPUs (AMD EPYC, Intel Xeon)."]}